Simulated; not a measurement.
{"formula": "In2GaF6", "space_group": "C2/m", "property": "Bader charges", "method": {"name": "r²SCAN, with Bader's analysis of the density", "program": "our DFT code", "known_error": "In our tests on over 100 crystals, our DFT code's and VASP's mean charges of an element differed by 0.01 e in the median, and by about 0.3 e at most, in perchlorates, where our DFT code's match a calculation with all the electrons."}, "notes": ["A Bader charge is not an oxidation state: in a salt it's usually smaller, and in an alloy it also counts how the atoms share the space.", "Our own script averages the atoms' charges, and gives any maximum of the density on a bond between two like atoms of a non-metal or metalloid to those atoms.", "Electrons between the atoms, as in an electride, count as an atom's unless the density has a maximum there."], "caution": "The crystal's structure or ground state is in some doubt; see the notes after the results.", "structure": {"cell": {"a": 7.993, "b": 7.239, "c": 4.847, "beta": 112.47}, "sites": [["In", "4i", 0.3728, 0, 0.6585], ["Ga", "2a", 0, 0, 0], ["F", "4i", 0.1417, 0, 0.7678], ["F", "8j", 0.159, 0.1755, 0.2564]], "relaxed_in": "r²SCAN", "starting_structure": "a calculated one from the Alexandria database"}, "values": {"mean_charges_e": {"In": 1.22, "Ga": 2.21, "F": -0.78}, "mean_basin_volumes_Å3": {"In": 21.2, "Ga": 6.4, "F": 13.5}}, "ground_state": {"method": "r²SCAN", "program": "our DFT code", "energy_above_hull_meV_per_atom": 16, "magnetic_order": "none"}, "notes_on_the_results": {"notes": ["The remaining notes are on the crystal's structure and ground state.", "The crystal's relaxation moved far from the starting structure.", "In our runs, under 1% of the halogen-rich crystals that began from a measured structure were metals without moments. So the real crystal may distort, split its valences or take moments, and have a gap, though HSE06 seldom opened one in such a metal's own structure."]}, "run_times": {"this_property": ["Our DFT code, r²SCAN single point with Bader charges (9 atoms, 704 k-points): 10 s on 16 vCPUs (AMD EPYC)."]}}